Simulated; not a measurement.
{"formula": "ScPd2Zn10", "space_group": "Fmmm", "property": "Bader charges", "method": {"name": "r²SCAN, with Bader's analysis of the density", "program": "our DFT code", "known_error": "In our tests on over 100 crystals, our DFT code's and VASP's mean charges of an element differed by 0.01 e in the median, and by about 0.3 e at most, in perchlorates, where our DFT code's match a calculation with all the electrons."}, "notes": ["Sites are numbered by element in the order of the structure's list, and are given only where an element's atoms differ by 0.05 e or more.", "A Bader charge is not an oxidation state: in a salt it's usually smaller, and in an alloy it also counts how the atoms share the space.", "Our own script averages the atoms' charges, and gives any maximum of the density on a bond between two like atoms of a non-metal or metalloid to those atoms.", "Electrons between the atoms, as in an electride, count as an atom's unless the density has a maximum there."], "structure": {"cell": {"a": 5.29, "b": 12.099, "c": 12.305}, "sites": [["Sc", "4a", 0, 0, 0], ["Pd", "8d", 0.25, 0, 0.25], ["Zn", "8e", 0.25, 0.25, 0], ["Zn", "16m", 0, 0.1072, 0.3941], ["Zn", "16m", 0, 0.1722, 0.1753]], "relaxed_in": "r²SCAN", "starting_structure": "a calculated one from the Alexandria database"}, "values": {"mean_charges_e": {"Sc": 1.58, "Pd": -0.71, "Zn": -0.02}, "charges_of_unlike_sites_e": {"Zn1": -0.2, "Zn2": 0.0, "Zn3": 0.06}, "mean_basin_volumes_Å3": {"Sc": 12.7, "Pd": 17.7, "Zn": 14.9}}, "ground_state": {"method": "r²SCAN", "program": "our DFT code", "energy_above_hull_meV_per_atom": 76, "magnetic_order": "none"}, "run_times": {"this_property": ["Our DFT code, r²SCAN single point with Bader charges (13 atoms, 500 k-points): 14 s on 16 vCPUs (AMD EPYC)."]}}